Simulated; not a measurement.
{"material": "amorphous Sb₃₄Se₆₆", "family": "selector and phase-change alloys", "design": {"base": "Se", "second": "Sb", "second_percent": 34, "third": null, "third_percent": 0, "fourth": null, "fourth_percent": 0}, "nominal_atomic_percent": {"Sb": 34.0, "Se": 66.0}, "method": "One cell of this glass, which learned potentials quenched from the melt and DFT then relaxed. One cell's values scatter about the glass's. The melts were cooled under a load, which was chosen to bring six trial glasses near their measured densities. So fast a quench leaves more disorder than a real glass has, and the composition may really crystallise or unmix. VASP then calculated the cells in r²SCAN+rVV10 at one k-point, without spin. A cell counts as relaxed if no force is over 0.15 eV/Å. A learned potential proposes how the ions follow a strain or a field, and directions in which it slides are pinned. That can leave one cell's modulus a fifth too high. The moduli are Voigt's averages, an upper bound. Neighbours are counted within 0.4 Å of the sum of their covalent radii but not across four-membered rings, and their means are over the atoms. The mean bond length averages each kind of bond's median. The formation energy is from the elements' crystals and molecules, whose runs had their own cutoff and k-meshes, with no correction. The electrons' responses are plain r²SCAN's. The spectrum is of independent electrons on a finer mesh, with the empty bands raised by HSE06's shift. Tauc's line is fitted where α is 100,000 to 400,000 per cm. The index is at 1550 nm, from that spectrum alone. The index leaves out the defects' absorption, below the Tauc gap or under 0.25 eV in r²SCAN. A nearly gapless cell's index can be a fifth from the others'.", "check_against_measurements": {"summary": "Against measurements on chalcogenide films and glasses, this method's mean error, and its root-mean-square error in a change, were: density 3% low and 4% (32 cases, and 1 with no value); Young's modulus 14% low and 20% (32 cases); index 7% high and 11% (18 cases); dielectric constant κ 4% high and 24% (8 cases, and 2 with no value); Tauc gap 22% low and 29% (27 cases). Over amorphous materials of all sorts, they were 1% high and 2% for 50 bond lengths, and 1% high and 13% for 53 coordination numbers. Between like materials the Tauc gap did no better than predicting no change. There were too few cases to judge dielectric constant κ. No formation energy or thermal conductivity was compared.", "properties": {"density": {"bar": "met", "least_change_taken_as_resolved": "10%"}, "Young's modulus": {"bar": "missed, with an error in a change of 20%, against a bar of 13% and 44% for predicting no change", "least_change_taken_as_resolved": "22%"}, "refractive index": {"bar": "missed, with an error in a change of 11%, against a bar of 3.5% and 22% for predicting no change", "least_change_taken_as_resolved": "13%"}, "mean bond length": {"bar": "missed, with an error in a change of 2.7% among films, against a bar of 2% and 22% for predicting no change", "least_change_taken_as_resolved": "4%"}, "mean coordination number": {"bar": "missed, with an error in a change of 13% (15% among films), against a bar of 10% and 69% for predicting no change", "least_change_taken_as_resolved": "17%"}}, "failed": {"Tauc gap, between like materials": "an error in a change of 29%, against a bar of 9% and 24% for predicting no change"}}, "atoms_in_the_cell": {"Sb": 34, "Se": 66}, "density_g_per_cm3": 5.147, "youngs_modulus_gpa": 19.693, "mean_bond_length_angstrom": 2.63, "formation_energy_ev_per_atom": -0.142, "bulk_modulus_gpa": 15.989, "shear_modulus_gpa": 7.605, "failures": [], "structure_from_the_learned_potential": {"cubic_cell_side_angstrom": 14.247, "positions_angstrom": {"Sb": [[14.135, 4.35, 8.643], [5.951, 3.989, 2.384], [9.265, 13.076, 8.679], [12.494, 12.571, 2.165], [6.022, 11.244, 0.928], [10.145, 5.569, 3.276], [13.517, 11.858, 10.692], [2.492, 8.836, 13.32], [8.716, 0.318, 0.097], [6.816, 9.022, 8.879], [5.227, 5.866, 6.709], [3.845, 3.332, 10.789], [4.893, 12.979, 5.013], [10.329, 8.352, 5.877], [11.272, 3.175, 0.628], [4.259, 9.276, 5.388], [1.471, 9.442, 2.764], [2.793, 1.975, 4.29], [6.02, 2.234, 8.151], [4.616, 0.073, 12.665], [3.025, 7.297, 9.595], [1.086, 0.599, 8.746], [2.499, 5.907, 3.36], [12.207, 6.864, 13.049], [2.113, 12.525, 1.079], [10.473, 9.056, 10.659], [11.39, 1.552, 8.079], [0.727, 1.339, 13.579], [7.667, 11.799, 11.769], [8.313, 5.124, 9.004], [1.561, 5.115, 13.424], [8.567, 12.193, 4.449], [12.268, 1.289, 4.514], [0.777, 10.851, 7.427]], "Se": [[7.258, 0.52, 12.25], [1.734, 11.752, 9.652], [6.847, 12.347, 9.31], [3.636, 6.607, 12.478], [6.736, 3.328, 10.427], [2.664, 4.135, 1.528], [12.426, 3.925, 2.787], [11.927, 9.465, 12.822], [4.249, 0.854, 10.004], [10.828, 5.149, 5.977], [10.684, 10.578, 2.252], [9.212, 7.668, 8.194], [4.23, 9.489, 9.857], [13.137, 0.116, 10.08], [3.406, 0.591, 6.443], [9.557, 10.768, 6.458], [3.72, 9.009, 1.456], [7.187, 13.787, 6.026], [9.146, 1.354, 9.414], [2.033, 11.756, 3.732], [6.468, 10.817, 3.818], [5.123, 13.797, 1.323], [6.991, 0.929, 1.962], [12.02, 12.781, 13.836], [0.686, 7.336, 0.285], [7.534, 4.261, 6.675], [5.316, 2.454, 4.382], [0.782, 8.429, 10.502], [12.979, 5.975, 6.017], [8.188, 4.233, 13.878], [1.629, 13.363, 12.613], [14.152, 6.343, 11.163], [8.314, 7.712, 3.271], [7.988, 8.39, 1.053], [9.967, 5.61, 0.46], [0.685, 0.309, 1.8], [5.143, 11.213, 12.622], [5.122, 6.173, 3.767], [3.862, 3.71, 7.926], [10.37, 12.245, 10.881], [4.071, 2.521, 13.407], [11.675, 3.864, 9.289], [12.146, 9.316, 3.629], [12.378, 0.808, 13.359], [0.335, 10.624, 0.673], [12.368, 13.2, 5.928], [1.068, 2.833, 10.58], [12.741, 8.158, 7.03], [10.496, 6.467, 11.157], [0.437, 13.325, 6.37], [8.549, 11.998, 0.529], [6.11, 7.171, 0.242], [8.017, 9.113, 11.621], [6.083, 6.526, 9.443], [10.778, 0.222, 2.679], [10.113, 1.873, 5.764], [7.005, 5.855, 12.745], [12.986, 3.902, 13.113], [8.366, 3.432, 3.264], [6.527, 8.306, 6.213], [12.349, 7.169, 2.684], [12.608, 10.861, 8.425], [2.752, 7.555, 6.769], [0.012, 2.303, 6.993], [4.173, 11.34, 6.945], [1.851, 4.248, 5.222]]}}, "structure_relaxed_by_dft": {"cubic_cell_side_angstrom": 14.45, "positions_angstrom": {"Sb": [[14.192, 4.471, 8.749], [6.182, 4.152, 2.558], [9.291, 13.212, 8.872], [12.556, 12.749, 2.307], [6.147, 11.397, 0.984], [10.424, 5.715, 3.089], [13.878, 12.192, 10.821], [2.489, 9.018, 13.569], [8.814, 0.243, 0.08], [6.847, 9.022, 9.107], [5.166, 6.0, 6.794], [3.98, 3.373, 10.92], [4.947, 13.161, 5.107], [10.228, 8.499, 6.087], [11.497, 3.18, 0.471], [4.348, 9.444, 5.52], [1.555, 9.59, 2.814], [3.041, 2.065, 4.189], [5.994, 2.316, 8.089], [4.6, 0.0, 12.712], [3.031, 7.404, 9.902], [1.117, 0.887, 8.836], [2.627, 5.954, 3.328], [12.454, 7.054, 13.164], [2.23, 12.657, 1.11], [10.622, 9.082, 10.652], [11.563, 1.583, 8.177], [0.769, 1.268, 13.819], [7.771, 11.85, 11.995], [8.246, 5.103, 9.296], [1.686, 5.243, 13.615], [8.666, 12.403, 4.693], [12.384, 1.346, 4.558], [0.666, 11.202, 7.469]], "Se": [[7.352, 0.291, 12.408], [1.78, 12.045, 9.638], [6.917, 12.422, 9.562], [3.71, 6.812, 12.657], [6.748, 3.122, 10.51], [2.886, 4.231, 1.439], [12.515, 3.939, 2.723], [12.227, 9.579, 12.744], [4.106, 0.876, 10.157], [10.96, 5.347, 5.743], [10.767, 10.764, 2.43], [9.266, 7.602, 8.372], [4.288, 9.592, 10.009], [13.402, 0.24, 10.199], [3.356, 0.616, 6.354], [9.653, 10.947, 6.729], [3.794, 9.218, 1.445], [7.199, 13.98, 6.221], [9.353, 1.307, 9.562], [2.148, 11.908, 3.756], [6.67, 10.975, 3.926], [5.251, 13.953, 1.302], [7.122, 0.793, 1.978], [12.271, 12.917, 14.148], [0.757, 7.393, 0.312], [7.612, 4.218, 6.944], [5.559, 2.56, 4.523], [0.753, 8.545, 10.71], [13.055, 6.252, 6.023], [8.285, 4.3, 14.209], [1.641, 13.495, 12.822], [14.385, 6.417, 11.339], [8.497, 7.669, 3.248], [8.129, 8.419, 1.084], [10.195, 5.64, 0.316], [0.813, 0.25, 1.829], [5.314, 11.149, 12.908], [5.231, 6.336, 3.809], [3.832, 3.776, 8.102], [10.409, 12.267, 11.012], [4.195, 2.389, 13.569], [11.727, 3.894, 9.413], [12.221, 9.407, 3.747], [12.608, 0.72, 13.602], [0.396, 10.774, 0.762], [12.453, 13.541, 6.107], [1.024, 3.025, 10.587], [12.679, 8.365, 7.159], [10.691, 6.52, 11.314], [0.345, 13.638, 6.371], [8.677, 12.114, 0.5], [6.237, 7.27, 0.249], [8.244, 9.183, 11.807], [6.018, 6.532, 9.595], [10.871, 0.243, 2.721], [10.275, 1.955, 5.901], [7.091, 5.848, 12.991], [13.33, 3.9, 13.308], [8.619, 3.74, 3.461], [6.557, 8.405, 6.39], [12.502, 7.453, 2.517], [12.775, 11.193, 8.615], [2.909, 7.624, 6.899], [14.358, 2.468, 7.048], [4.222, 11.528, 7.06], [1.997, 4.271, 5.172]]}}, "run_times": ["melt and quench on a learned NEP in LAMMPS, and an anneal on PET-MAD-S 1.6, 6 runs (100 atoms): 1,310 to 1,643 s each on 4 vCPUs (AMD EPYC).", "r²SCAN+rVV10 relaxation in VASP, 6 runs (100 atoms): 514 to 1,922 s each on 16 vCPUs (AMD EPYC, Intel Xeon).", "r²SCAN response to a field in VASP, with no result, 3 runs: 81 to 132 s each on 16 vCPUs (AMD EPYC, Intel Xeon).", "r²SCAN+rVV10 elastic constants in VASP, 6 runs (100 atoms): 710 to 1,067 s each on 16 vCPUs (AMD EPYC, Intel Xeon).", "HSE06 levels in VASP, 4 runs (100 atoms): 144 to 189 s each on 16 vCPUs (AMD EPYC, Intel Xeon).", "r²SCAN optical spectrum in VASP, 4 runs (100 atoms): 456 to 794 s each on 16 vCPUs (AMD EPYC, Intel Xeon).", "r²SCAN response to a field in VASP (100 atoms): 5,039 s on 16 vCPUs (AMD EPYC).", "r²SCAN+rVV10 force constants in VASP (100 atoms): 495 s on 16 vCPUs (AMD EPYC)."]}